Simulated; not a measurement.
{"material": "amorphous Nb₀.₈Ta₀.₂O₂.₅ on GaN", "family": "amorphous insulators on GaN and silicon carbide", "design": {"channel": "GaN", "host": "Nb", "guest": "Ta", "share": 0.2, "nitrogen": 0}, "what": "one periodic stack of amorphous Nb₀.₈Ta₀.₂O₂.₅ and GaN(0001), with two interfaces", "formula": "Ga120Nb24Ta6H18N120O84", "method": "Quenched from the melt with the learned potential PET-MAD, and partly relaxed in r²SCAN with the channel's inner planes held. The barriers use this stack's line-up, HSE06 edges for the channel, and dielectric-dependent PBE0 edges for the vibrating glass. The channel is two mirrored halves, whose backs are capped with hydrogen and face each other across a gap.", "check_against_measurements": {"summary": "Barriers for holes were compared with 18 photoemission values from three groups, mostly of simple oxides on GaN. A change of insulator within one group's values was 0.63 eV off, against 1.03 eV for predicting no change, but among the metal oxides alone it was hardly better than predicting no change. Barriers for electrons failed the same check (1.6 eV off, no better than no change), and oxynitrides, the interface's own dipole and the other properties are unchecked.", "properties": {"barrier for holes": {"bar": "missed, with an error in a change of 0.63 eV, where 0.5 was allowed and predicting no change gives 1.03", "least_change_taken_as_resolved": "0.65 eV"}}, "failed": {"barrier for electrons": "an error in a change of 1.63 eV, against a bar of 0.50 and 1.60 for predicting no change"}}, "known_limit": "Against 12 measured cases on GaN and SiC, ten of this method's conduction edges were within about 0.8 eV, as often high as low. MgO's was about 3 eV too low, and that of an oxide of Al and Ti 1.5 eV too high. So a change in the barrier for electrons between insulators was no better than predicting none.", "caveats": ["By our own rule, a cell is partly crystallised if its cations' strongest Bragg peak is over half a perfect crystal's. Glassy ones have 0.15 to 0.4 of it, and some lie between.", "The hybrid's gaps of these glasses can miss those of real films by about 2 eV either way. Silica's is 9.9 eV against a measured 8.9 (Afanas'ev and Stesmans, 2000), and MgO's barriers on GaN are 2.3 eV for holes and 0.1 for electrons, against a measured 1.2 and 2.8 (Supardan and colleagues, 2019)."], "quench_ps": 13.8, "partly_crystallised": false, "strongest_bragg_peak_of_the_cations": 0.288, "barriers_ev": {"electrons": 1.216, "holes": 0.754}, "r2scan_gap_at_one_k_point_ev": 2.201, "largest_force_left_ev_angstrom": 0.137, "structure_from_learned_potential": {"lattice_angstrom": [[9.567, 5.524, 0.0], [-9.567, 5.524, 0.0], [0.0, 0.0, 47.447]], "sites_fractional": [["Ga", 0.9996, 0.5019, 0.593], ["Ga", 0.1619, 0.8306, 0.5924], ["Ga", 0.9992, 1.0, 0.5893], ["Ga", 0.1662, 0.3365, 0.5892], ["Ga", 0.3307, 0.6677, 0.5903], ["Ga", 0.3335, 0.1639, 0.5895], ["Ga", 0.4999, 0.4997, 0.584], ["Ga", 0.6643, 0.8308, 0.5932], ["Ga", 0.4915, 0.9915, 0.594], ["Ga", 0.6673, 0.3301, 0.5929], ["Ga", 0.8364, 0.6669, 0.5913], ["Ga", 0.8328, 0.1674, 0.5923], ["N", 0.162, 0.6649, 0.5773], ["N", 0.3297, 0.9964, 0.578], ["N", 0.168, 0.1689, 0.5767], ["N", 0.3343, 0.5018, 0.5769], ["N", 0.5011, 0.8317, 0.5782], ["N", 0.5024, 0.3326, 0.5782], ["N", 0.6682, 0.6669, 0.5781], ["N", 0.8298, 0.9989, 0.579], ["N", 0.6604, 0.1601, 0.5794], ["N", 0.8307, 0.497, 0.5783], ["N", 0.9995, 0.8344, 0.5772], ["N", 0.9989, 0.3352, 0.5781], ["Ga", 0.165, 0.6662, 0.5367], ["Ga", 0.3328, 0.9982, 0.5369], ["Ga", 0.1668, 0.1667, 0.536], ["Ga", 0.3321, 0.5006, 0.5354], ["Ga", 0.5007, 0.8339, 0.5371], ["Ga", 0.501, 0.3317, 0.5359], ["Ga", 0.6692, 0.6692, 0.5361], ["Ga", 0.8325, 0.0001, 0.5371], ["Ga", 0.6652, 0.1649, 0.5377], ["Ga", 0.8333, 0.4994, 0.5372], ["Ga", 0.0009, 0.8335, 0.5364], ["Ga", 0.999, 0.334, 0.5368], ["N", 0.0, 0.5, 0.5231], ["N", 0.1667, 0.8333, 0.5231], ["N", 0.0, 0.0, 0.5231], ["N", 0.1667, 0.3333, 0.5231], ["N", 0.3333, 0.6667, 0.5231], ["N", 0.3333, 0.1667, 0.5231], ["N", 0.5, 0.5, 0.5231], ["N", 0.6667, 0.8333, 0.5231], ["N", 0.5, 0.0, 0.5231], ["N", 0.6667, 0.3333, 0.5231], ["N", 0.8333, 0.6667, 0.5231], ["N", 0.8333, 0.1667, 0.5231], ["Ga", 0.0, 0.5, 0.4819], ["Ga", 0.1667, 0.8333, 0.4819], ["Ga", 0.0, 0.0, 0.4819], ["Ga", 0.1667, 0.3333, 0.4819], ["Ga", 0.3333, 0.6667, 0.4819], ["Ga", 0.3333, 0.1667, 0.4819], ["Ga", 0.5, 0.5, 0.4819], ["Ga", 0.6667, 0.8333, 0.4819], ["Ga", 0.5, 0.0, 0.4819], ["Ga", 0.6667, 0.3333, 0.4819], ["Ga", 0.8333, 0.6667, 0.4819], ["Ga", 0.8333, 0.1667, 0.4819], ["N", 0.1667, 0.6667, 0.4684], ["N", 0.3333, 1.0, 0.4684], ["N", 0.1667, 0.1667, 0.4684], ["N", 0.3333, 0.5, 0.4684], ["N", 0.5, 0.8333, 0.4684], ["N", 0.5, 0.3333, 0.4684], ["N", 0.6667, 0.6667, 0.4684], ["N", 0.8333, 1.0, 0.4684], ["N", 0.6667, 0.1667, 0.4684], ["N", 0.8333, 0.5, 0.4684], ["N", 0.0, 0.8333, 0.4684], ["N", 1.0, 0.3333, 0.4684], ["Ga", 0.1667, 0.6667, 0.4271], ["Ga", 0.3333, 1.0, 0.4271], ["Ga", 0.1667, 0.1667, 0.4271], ["Ga", 0.3333, 0.5, 0.4271], ["Ga", 0.5, 0.8333, 0.4271], ["Ga", 0.5, 0.3333, 0.4271], ["Ga", 0.6667, 0.6667, 0.4271], ["Ga", 0.8333, 1.0, 0.4271], ["Ga", 0.6667, 0.1667, 0.4271], ["Ga", 0.8333, 0.5, 0.4271], ["Ga", 0.0, 0.8333, 0.4271], ["Ga", 1.0, 0.3333, 0.4271], ["N", 0.0, 0.5, 0.4136], ["N", 0.1667, 0.8333, 0.4136], ["N", 0.0, 0.0, 0.4136], ["N", 0.1667, 0.3333, 0.4136], ["N", 0.3333, 0.6667, 0.4136], ["N", 0.3333, 0.1667, 0.4136], ["N", 0.5, 0.5, 0.4136], ["N", 0.6667, 0.8333, 0.4136], ["N", 0.5, 0.0, 0.4136], ["N", 0.6667, 0.3333, 0.4136], ["N", 0.8333, 0.6667, 0.4136], ["N", 0.8333, 0.1667, 0.4136], ["Ga", 0.0, 0.5, 0.3724], ["Ga", 0.1667, 0.8333, 0.3724], ["Ga", 0.0, 0.0, 0.3724], ["Ga", 0.1667, 0.3333, 0.3724], ["Ga", 0.3333, 0.6667, 0.3724], ["Ga", 0.3333, 0.1667, 0.3724], ["Ga", 0.5, 0.5, 0.3724], ["Ga", 0.6667, 0.8333, 0.3724], ["Ga", 0.5, 0.0, 0.3724], ["Ga", 0.6667, 0.3333, 0.3724], ["Ga", 0.8333, 0.6667, 0.3724], ["Ga", 0.8333, 0.1667, 0.3724], ["N", 0.1667, 0.6667, 0.3589], ["N", 0.3333, 1.0, 0.3589], ["N", 0.1667, 0.1667, 0.3589], ["N", 0.3333, 0.5, 0.3589], ["N", 0.5, 0.8333, 0.3589], ["N", 0.5, 0.3333, 0.3589], ["N", 0.6667, 0.6667, 0.3589], ["N", 0.8333, 1.0, 0.3589], ["N", 0.6667, 0.1667, 0.3589], ["N", 0.8333, 0.5, 0.3589], ["N", 0.0, 0.8333, 0.3589], ["N", 1.0, 0.3333, 0.3589], ["H", 0.3333, 1.0, 0.3374], ["H", 0.1667, 0.1667, 0.3374], ["H", 0.3333, 0.5, 0.3374], ["H", 0.5, 0.8333, 0.3374], ["H", 0.6667, 0.6667, 0.3374], ["H", 0.6667, 0.1667, 0.3374], ["H", 0.8333, 0.5, 0.3374], ["H", 0.0, 0.8333, 0.3374], ["H", 1.0, 0.3333, 0.3374], ["Ga", 0.9973, 0.4991, 0.001], ["Ga", 0.1699, 0.8374, 0.9986], ["Ga", 0.0004, 0.0003, 0.0012], ["Ga", 0.1684, 0.3374, 0.0], ["Ga", 0.3361, 0.6674, 0.0007], ["Ga", 0.3385, 0.1694, 0.0011], ["Ga", 0.502, 0.5031, 0.0005], ["Ga", 0.6681, 0.8384, 0.0003], ["Ga", 0.4983, 0.9993, 0.9981], ["Ga", 0.6669, 0.3361, 0.9995], ["Ga", 0.8344, 0.6705, 0.0009], ["Ga", 0.8352, 0.1693, 0.9993], ["N", 0.1671, 0.668, 0.0121], ["N", 0.3353, 0.0007, 0.0139], ["N", 0.169, 0.1694, 0.0124], ["N", 0.3344, 0.5006, 0.0137], ["N", 0.5009, 0.8365, 0.0138], ["N", 0.502, 0.3363, 0.0142], ["N", 0.668, 0.6727, 0.0139], ["N", 0.8347, 0.0038, 0.014], ["N", 0.6663, 0.1673, 0.0116], ["N", 0.8331, 0.5022, 0.014], ["N", 0.0033, 0.8349, 0.0134], ["N", 0.0004, 0.3332, 0.0141], ["Ga", 0.1669, 0.6673, 0.0542], ["Ga", 0.334, 0.9997, 0.0546], ["Ga", 0.1673, 0.1674, 0.0544], ["Ga", 0.3337, 0.5, 0.0548], ["Ga", 0.5005, 0.8344, 0.0546], ["Ga", 0.5007, 0.3339, 0.0549], ["Ga", 0.6668, 0.6678, 0.0547], ["Ga", 0.8331, 0.0006, 0.0548], ["Ga", 0.6663, 0.1664, 0.0538], ["Ga", 0.833, 0.5, 0.0548], ["Ga", 0.0008, 0.8333, 0.0546], ["Ga", 0.9999, 0.3328, 0.0548], ["N", 0.0, 0.5, 0.0682], ["N", 0.1667, 0.8333, 0.0682], ["N", 0.0, 0.0, 0.0682], ["N", 0.1667, 0.3333, 0.0682], ["N", 0.3333, 0.6667, 0.0682], ["N", 0.3333, 0.1667, 0.0682], ["N", 0.5, 0.5, 0.0682], ["N", 0.6667, 0.8333, 0.0682], ["N", 0.5, 0.0, 0.0682], ["N", 0.6667, 0.3333, 0.0682], ["N", 0.8333, 0.6667, 0.0682], ["N", 0.8333, 0.1667, 0.0682], ["Ga", 0.0, 0.5, 0.1095], ["Ga", 0.1667, 0.8333, 0.1095], ["Ga", 0.0, 0.0, 0.1095], ["Ga", 0.1667, 0.3333, 0.1095], ["Ga", 0.3333, 0.6667, 0.1095], ["Ga", 0.3333, 0.1667, 0.1095], ["Ga", 0.5, 0.5, 0.1095], ["Ga", 0.6667, 0.8333, 0.1095], ["Ga", 0.5, 0.0, 0.1095], ["Ga", 0.6667, 0.3333, 0.1095], ["Ga", 0.8333, 0.6667, 0.1095], ["Ga", 0.8333, 0.1667, 0.1095], ["N", 0.1667, 0.6667, 0.123], ["N", 0.3333, 1.0, 0.123], ["N", 0.1667, 0.1667, 0.123], ["N", 0.3333, 0.5, 0.123], ["N", 0.5, 0.8333, 0.123], ["N", 0.5, 0.3333, 0.123], ["N", 0.6667, 0.6667, 0.123], ["N", 0.8333, 1.0, 0.123], ["N", 0.6667, 0.1667, 0.123], ["N", 0.8333, 0.5, 0.123], ["N", 0.0, 0.8333, 0.123], ["N", 1.0, 0.3333, 0.123], ["Ga", 0.1667, 0.6667, 0.1642], ["Ga", 0.3333, 1.0, 0.1642], ["Ga", 0.1667, 0.1667, 0.1642], ["Ga", 0.3333, 0.5, 0.1642], ["Ga", 0.5, 0.8333, 0.1642], ["Ga", 0.5, 0.3333, 0.1642], ["Ga", 0.6667, 0.6667, 0.1642], ["Ga", 0.8333, 1.0, 0.1642], ["Ga", 0.6667, 0.1667, 0.1642], ["Ga", 0.8333, 0.5, 0.1642], ["Ga", 0.0, 0.8333, 0.1642], ["Ga", 1.0, 0.3333, 0.1642], ["N", 0.0, 0.5, 0.1777], ["N", 0.1667, 0.8333, 0.1777], ["N", 0.0, 0.0, 0.1777], ["N", 0.1667, 0.3333, 0.1777], ["N", 0.3333, 0.6667, 0.1777], ["N", 0.3333, 0.1667, 0.1777], ["N", 0.5, 0.5, 0.1777], ["N", 0.6667, 0.8333, 0.1777], ["N", 0.5, 0.0, 0.1777], ["N", 0.6667, 0.3333, 0.1777], ["N", 0.8333, 0.6667, 0.1777], ["N", 0.8333, 0.1667, 0.1777], ["Ga", 0.0, 0.5, 0.219], ["Ga", 0.1667, 0.8333, 0.219], ["Ga", 0.0, 0.0, 0.219], ["Ga", 0.1667, 0.3333, 0.219], ["Ga", 0.3333, 0.6667, 0.219], ["Ga", 0.3333, 0.1667, 0.219], ["Ga", 0.5, 0.5, 0.219], ["Ga", 0.6667, 0.8333, 0.219], ["Ga", 0.5, 0.0, 0.219], ["Ga", 0.6667, 0.3333, 0.219], ["Ga", 0.8333, 0.6667, 0.219], ["Ga", 0.8333, 0.1667, 0.219], ["N", 0.1667, 0.6667, 0.2324], ["N", 0.3333, 1.0, 0.2324], ["N", 0.1667, 0.1667, 0.2324], ["N", 0.3333, 0.5, 0.2324], ["N", 0.5, 0.8333, 0.2324], ["N", 0.5, 0.3333, 0.2324], ["N", 0.6667, 0.6667, 0.2324], ["N", 0.8333, 1.0, 0.2324], ["N", 0.6667, 0.1667, 0.2324], ["N", 0.8333, 0.5, 0.2324], ["N", 0.0, 0.8333, 0.2324], ["N", 1.0, 0.3333, 0.2324], ["H", 0.3333, 1.0, 0.2539], ["H", 0.1667, 0.1667, 0.2539], ["H", 0.3333, 0.5, 0.2539], ["H", 0.5, 0.8333, 0.2539], ["H", 0.6667, 0.6667, 0.2539], ["H", 0.6667, 0.1667, 0.2539], ["H", 0.8333, 0.5, 0.2539], ["H", 0.0, 0.8333, 0.2539], ["H", 1.0, 0.3333, 0.2539], ["O", 0.8473, 0.2045, 0.6305], ["O", 0.2418, 0.6895, 0.7952], ["O", 0.8588, 0.6849, 0.6291], ["O", 0.4625, 0.979, 0.8151], ["O", 0.4505, 0.2825, 0.8085], ["Nb", 0.7169, 0.508, 0.7102], ["O", 0.8475, 0.4996, 0.6788], ["O", 0.0602, 0.0412, 0.8046], ["O", 0.8226, 0.8819, 0.9094], ["O", 0.8189, 0.6641, 0.9623], ["O", 0.8383, 0.7549, 0.8127], ["O", 0.8154, 0.22, 0.7531], ["O", 0.5919, 0.7644, 0.6947], ["O", 0.2346, 0.3879, 0.8186], ["O", 0.6626, 0.8051, 0.6317], ["O", 0.583, 0.6977, 0.8608], ["Ta", 0.9847, 0.9085, 0.8326], ["Ta", 0.7228, 0.8003, 0.6685], ["O", 0.3293, 0.7939, 0.913], ["O", 0.8574, 0.9769, 0.6794], ["O", 0.2984, 0.6528, 0.6276], ["O", 0.6734, 0.3162, 0.6322], ["O", 0.1921, 0.8719, 0.9603], ["Nb", 0.1488, 0.0221, 0.7688], ["O", 0.1243, 0.6906, 0.6759], ["Ta", 0.626, 0.3595, 0.8262], ["O", 0.2466, 0.946, 0.7829], ["O", 0.0183, 0.4687, 0.7417], ["Nb", 0.4857, 0.8192, 0.9381], ["O", 0.8076, 0.5278, 0.9112], ["Nb", 0.2272, 0.6589, 0.8841], ["O", 0.5477, 0.4486, 0.8499], ["O", 0.3507, 0.6769, 0.6798], ["O", 0.6364, 0.992, 0.8587], ["O", 0.0616, 0.6767, 0.8851], ["O", 0.5714, 0.5142, 0.9086], ["O", 0.3032, 0.7733, 0.8527], ["Nb", 0.439, 0.8055, 0.7084], ["O", 0.0268, 0.0329, 0.6279], ["O", 0.9475, 0.084, 0.7268], ["O", 0.1668, 0.1817, 0.683], ["O", 0.4779, 0.9763, 0.9587], ["O", 0.2527, 0.4479, 0.7632], ["Nb", 0.0185, 0.3523, 0.9401], ["O", 0.6727, 0.0048, 0.9106], ["O", 0.0681, 0.47, 0.9086], ["O", 0.5483, 0.405, 0.6991], ["O", 0.4756, 0.0987, 0.9078], ["O", 0.7014, 0.2502, 0.7991], ["Ta", 0.0386, 0.0174, 0.7012], ["O", 0.1517, 0.0015, 0.728], ["O", 0.3324, 0.1771, 0.6286], ["Nb", 0.3161, 0.0223, 0.9377], ["O", 0.3152, 0.7127, 0.7385], ["Nb", 0.8472, 0.4001, 0.7713], ["O", 0.9676, 0.9861, 0.9628], ["O", 0.5293, 0.5095, 0.9628], ["O", 0.6738, 0.8812, 0.9612], ["O", 0.9536, 0.8641, 0.7629], ["O", 0.2653, 0.2143, 0.7658], ["O", 0.6018, 0.2055, 0.8517], ["Nb", 0.6793, 0.5136, 0.9431], ["O", 0.9774, 0.4626, 0.9629], ["O", 0.67, 0.3603, 0.9609], ["O", 0.6237, 0.9766, 0.7221], ["O", 0.0635, 0.4907, 0.8543], ["O", 0.1883, 0.3378, 0.6281], ["O", 0.1426, 0.798, 0.6308], ["O", 0.5133, 0.5341, 0.7853], ["O", 0.1635, 0.3636, 0.961], ["Nb", 0.8254, 0.3343, 0.6521], ["O", 0.3772, 0.6795, 0.9626], ["Nb", 0.1421, 0.1645, 0.8887], ["O", 0.7468, 0.4, 0.7381], ["O", 0.1076, 0.8327, 0.8301], ["Nb", 0.1815, 0.1825, 0.6431], ["Nb", 0.177, 0.5581, 0.7623], ["O", 0.7007, 0.9732, 0.7946], ["Nb", 0.8517, 0.0048, 0.9386], ["O", 0.0122, 0.4233, 0.7942], ["Nb", 0.9701, 0.6912, 0.6607], ["Nb", 0.8299, 0.6824, 0.7747], ["Nb", 0.801, 0.1276, 0.7207], ["Nb", 0.276, 0.8411, 0.8163], ["O", 0.3662, 0.1644, 0.9628], ["O", 0.7857, 0.6804, 0.6821], ["O", 0.844, 0.9219, 0.8553], ["Ta", 0.6297, 0.1293, 0.887], ["O", 0.4346, 0.9368, 0.6303], ["O", 0.7376, 0.4788, 0.7948], ["O", 0.9551, 0.6195, 0.7698], ["O", 0.5464, 0.7427, 0.9108], ["O", 0.0319, 0.8761, 0.6774], ["O", 0.969, 0.4921, 0.6322], ["Nb", 0.2992, 0.7831, 0.6528], ["Nb", 0.357, 0.3799, 0.7907], ["O", 0.7964, 0.2872, 0.8963], ["O", 0.8144, 0.2358, 0.6882], ["Nb", 0.9022, 0.4943, 0.8838], ["O", 0.0044, 0.1709, 0.9177], ["O", 0.3931, 0.9159, 0.6877], ["Ta", 0.6708, 0.0763, 0.8176], ["O", 0.8577, 0.1763, 0.9593], ["O", 0.111, 0.0242, 0.8639], ["O", 0.0757, 0.2492, 0.8636], ["O", 0.1958, 0.0554, 0.9168], ["O", 0.8007, 0.4728, 0.8517], ["Nb", 0.4712, 0.5084, 0.8784], ["O", 0.3232, 0.3107, 0.8865], ["Nb", 0.6885, 0.8647, 0.8791], ["O", 0.7229, 0.6304, 0.7408], ["O", 0.3185, 0.5527, 0.881], ["O", 0.8675, 0.2031, 0.8306], ["Nb", 0.0514, 0.3494, 0.8323]]}, "structure_after_r2scan": {"lattice_angstrom": [[9.567, 5.524, 0.0], [-9.567, 5.524, 0.0], [0.0, 0.0, 47.447]], "sites_fractional": [["Ga", 0.9981, 0.5017, 0.5941], ["Ga", 0.1606, 0.8286, 0.5928], ["Ga", 0.9976, 0.9999, 0.5896], ["Ga", 0.1652, 0.336, 0.5896], ["Ga", 0.3292, 0.6672, 0.5903], ["Ga", 0.3315, 0.163, 0.5899], ["Ga", 0.4991, 0.4996, 0.5845], ["Ga", 0.6648, 0.8318, 0.593], ["Ga", 0.4893, 0.9899, 0.5942], ["Ga", 0.6661, 0.3288, 0.5932], ["Ga", 0.8336, 0.6671, 0.5926], ["Ga", 0.8325, 0.1676, 0.5922], ["N", 0.16, 0.6638, 0.5773], ["N", 0.3279, 0.9955, 0.5781], ["N", 0.1667, 0.1685, 0.5767], ["N", 0.3333, 0.501, 0.5769], ["N", 0.5002, 0.8311, 0.5782], ["N", 0.5011, 0.3319, 0.5785], ["N", 0.667, 0.6666, 0.578], ["N", 0.8296, 0.9998, 0.5784], ["N", 0.6591, 0.1591, 0.5794], ["N", 0.8294, 0.4977, 0.579], ["N", 0.9975, 0.8332, 0.5778], ["N", 0.9986, 0.3363, 0.5782], ["Ga", 0.1645, 0.666, 0.5369], ["Ga", 0.3325, 0.998, 0.5371], ["Ga", 0.1666, 0.1667, 0.5361], ["Ga", 0.3319, 0.5005, 0.5356], ["Ga", 0.5006, 0.8339, 0.5372], ["Ga", 0.5009, 0.3316, 0.5362], ["Ga", 0.6692, 0.669, 0.5363], ["Ga", 0.8325, 0.0004, 0.537], ["Ga", 0.665, 0.1647, 0.5378], ["Ga", 0.8334, 0.4998, 0.5377], ["Ga", 0.0005, 0.8332, 0.5369], ["Ga", 0.9992, 0.3345, 0.537], ["N", 0.0, 0.5, 0.5231], ["N", 0.1667, 0.8333, 0.5231], ["N", 0.0, 0.0, 0.5231], ["N", 0.1667, 0.3333, 0.5231], ["N", 0.3333, 0.6667, 0.5231], ["N", 0.3333, 0.1667, 0.5231], ["N", 0.5, 0.5, 0.5231], ["N", 0.6667, 0.8333, 0.5231], ["N", 0.5, 0.0, 0.5231], ["N", 0.6667, 0.3333, 0.5231], ["N", 0.8333, 0.6667, 0.5231], ["N", 0.8333, 0.1667, 0.5231], ["Ga", 0.0, 0.5, 0.4819], ["Ga", 0.1667, 0.8333, 0.4819], ["Ga", 0.0, 0.0, 0.4819], ["Ga", 0.1667, 0.3333, 0.4819], ["Ga", 0.3333, 0.6667, 0.4819], ["Ga", 0.3333, 0.1667, 0.4819], ["Ga", 0.5, 0.5, 0.4819], ["Ga", 0.6667, 0.8333, 0.4819], ["Ga", 0.5, 0.0, 0.4819], ["Ga", 0.6667, 0.3333, 0.4819], ["Ga", 0.8333, 0.6667, 0.4819], ["Ga", 0.8333, 0.1667, 0.4819], ["N", 0.1667, 0.6667, 0.4684], ["N", 0.3333, 1.0, 0.4684], ["N", 0.1667, 0.1667, 0.4684], ["N", 0.3333, 0.5, 0.4684], ["N", 0.5, 0.8333, 0.4684], ["N", 0.5, 0.3333, 0.4684], ["N", 0.6667, 0.6667, 0.4684], ["N", 0.8333, 1.0, 0.4684], ["N", 0.6667, 0.1667, 0.4684], ["N", 0.8333, 0.5, 0.4684], ["N", 0.0, 0.8333, 0.4684], ["N", 1.0, 0.3333, 0.4684], ["Ga", 0.1667, 0.6667, 0.4271], ["Ga", 0.3333, 1.0, 0.4271], ["Ga", 0.1667, 0.1667, 0.4271], ["Ga", 0.3333, 0.5, 0.4271], ["Ga", 0.5, 0.8333, 0.4271], ["Ga", 0.5, 0.3333, 0.4271], ["Ga", 0.6667, 0.6667, 0.4271], ["Ga", 0.8333, 1.0, 0.4271], ["Ga", 0.6667, 0.1667, 0.4271], ["Ga", 0.8333, 0.5, 0.4271], ["Ga", 0.0, 0.8333, 0.4271], ["Ga", 1.0, 0.3333, 0.4271], ["N", 0.0, 0.5, 0.4136], ["N", 0.1667, 0.8333, 0.4136], ["N", 0.0, 0.0, 0.4136], ["N", 0.1667, 0.3333, 0.4136], ["N", 0.3333, 0.6667, 0.4136], ["N", 0.3333, 0.1667, 0.4136], ["N", 0.5, 0.5, 0.4136], ["N", 0.6667, 0.8333, 0.4136], ["N", 0.5, 0.0, 0.4136], ["N", 0.6667, 0.3333, 0.4136], ["N", 0.8333, 0.6667, 0.4136], ["N", 0.8333, 0.1667, 0.4136], ["Ga", 0.0, 0.5, 0.3724], ["Ga", 0.1667, 0.8333, 0.3724], ["Ga", 0.0, 0.0, 0.3724], ["Ga", 0.1667, 0.3333, 0.3724], ["Ga", 0.3333, 0.6667, 0.3724], ["Ga", 0.3333, 0.1667, 0.3724], ["Ga", 0.5, 0.5, 0.3724], ["Ga", 0.6667, 0.8333, 0.3724], ["Ga", 0.5, 0.0, 0.3724], ["Ga", 0.6667, 0.3333, 0.3724], ["Ga", 0.8333, 0.6667, 0.3724], ["Ga", 0.8333, 0.1667, 0.3724], ["N", 0.1667, 0.6667, 0.3589], ["N", 0.3333, 1.0, 0.3589], ["N", 0.1667, 0.1667, 0.3589], ["N", 0.3333, 0.5, 0.3589], ["N", 0.5, 0.8333, 0.3589], ["N", 0.5, 0.3333, 0.3589], ["N", 0.6667, 0.6667, 0.3589], ["N", 0.8333, 1.0, 0.3589], ["N", 0.6667, 0.1667, 0.3589], ["N", 0.8333, 0.5, 0.3589], ["N", 0.0, 0.8333, 0.3589], ["N", 1.0, 0.3333, 0.3589], ["H", 0.3333, 1.0, 0.3374], ["H", 0.1667, 0.1667, 0.3374], ["H", 0.3333, 0.5, 0.3374], ["H", 0.5, 0.8333, 0.3374], ["H", 0.6667, 0.6667, 0.3374], ["H", 0.6667, 0.1667, 0.3374], ["H", 0.8333, 0.5, 0.3374], ["H", 0.0, 0.8333, 0.3374], ["H", 1.0, 0.3333, 0.3374], ["Ga", 0.9984, 0.4986, 0.0006], ["Ga", 0.1708, 0.837, 0.9987], ["Ga", 0.0008, 0.9997, 0.0012], ["Ga", 0.1698, 0.337, 0.0001], ["Ga", 0.3374, 0.6673, 0.0007], ["Ga", 0.3396, 0.1692, 0.0011], ["Ga", 0.5034, 0.503, 0.0004], ["Ga", 0.6689, 0.8385, 0.0002], ["Ga", 0.4989, 0.9981, 0.9977], ["Ga", 0.6677, 0.3356, 0.9995], ["Ga", 0.8346, 0.6694, 0.0003], ["Ga", 0.8363, 0.169, 0.9991], ["N", 0.1683, 0.6676, 0.0121], ["N", 0.3365, 0.0005, 0.0138], ["N", 0.1699, 0.1687, 0.0125], ["N", 0.3358, 0.5005, 0.0138], ["N", 0.5019, 0.8363, 0.0138], ["N", 0.5032, 0.336, 0.0142], ["N", 0.6693, 0.6729, 0.0137], ["N", 0.8356, 0.0039, 0.014], ["N", 0.6672, 0.1667, 0.0115], ["N", 0.8343, 0.5018, 0.0138], ["N", 0.0037, 0.834, 0.0132], ["N", 0.0016, 0.3329, 0.014], ["Ga", 0.1669, 0.6671, 0.054], ["Ga", 0.3341, 0.9996, 0.0545], ["Ga", 0.1673, 0.1673, 0.0544], ["Ga", 0.3338, 0.5, 0.0547], ["Ga", 0.5006, 0.8345, 0.0545], ["Ga", 0.5008, 0.3339, 0.0548], ["Ga", 0.667, 0.6678, 0.0546], ["Ga", 0.8331, 0.0006, 0.0547], ["Ga", 0.6663, 0.1662, 0.0536], ["Ga", 0.8332, 0.5001, 0.0546], ["Ga", 0.0007, 0.833, 0.0545], ["Ga", 0.9999, 0.3328, 0.0547], ["N", 0.0, 0.5, 0.0682], ["N", 0.1667, 0.8333, 0.0682], ["N", 0.0, 0.0, 0.0682], ["N", 0.1667, 0.3333, 0.0682], ["N", 0.3333, 0.6667, 0.0682], ["N", 0.3333, 0.1667, 0.0682], ["N", 0.5, 0.5, 0.0682], ["N", 0.6667, 0.8333, 0.0682], ["N", 0.5, 0.0, 0.0682], ["N", 0.6667, 0.3333, 0.0682], ["N", 0.8333, 0.6667, 0.0682], ["N", 0.8333, 0.1667, 0.0682], ["Ga", 0.0, 0.5, 0.1095], ["Ga", 0.1667, 0.8333, 0.1095], ["Ga", 0.0, 0.0, 0.1095], ["Ga", 0.1667, 0.3333, 0.1095], ["Ga", 0.3333, 0.6667, 0.1095], ["Ga", 0.3333, 0.1667, 0.1095], ["Ga", 0.5, 0.5, 0.1095], ["Ga", 0.6667, 0.8333, 0.1095], ["Ga", 0.5, 0.0, 0.1095], ["Ga", 0.6667, 0.3333, 0.1095], ["Ga", 0.8333, 0.6667, 0.1095], ["Ga", 0.8333, 0.1667, 0.1095], ["N", 0.1667, 0.6667, 0.123], ["N", 0.3333, 1.0, 0.123], ["N", 0.1667, 0.1667, 0.123], ["N", 0.3333, 0.5, 0.123], ["N", 0.5, 0.8333, 0.123], ["N", 0.5, 0.3333, 0.123], ["N", 0.6667, 0.6667, 0.123], ["N", 0.8333, 1.0, 0.123], ["N", 0.6667, 0.1667, 0.123], ["N", 0.8333, 0.5, 0.123], ["N", 0.0, 0.8333, 0.123], ["N", 1.0, 0.3333, 0.123], ["Ga", 0.1667, 0.6667, 0.1642], ["Ga", 0.3333, 1.0, 0.1642], ["Ga", 0.1667, 0.1667, 0.1642], ["Ga", 0.3333, 0.5, 0.1642], ["Ga", 0.5, 0.8333, 0.1642], ["Ga", 0.5, 0.3333, 0.1642], ["Ga", 0.6667, 0.6667, 0.1642], ["Ga", 0.8333, 1.0, 0.1642], ["Ga", 0.6667, 0.1667, 0.1642], ["Ga", 0.8333, 0.5, 0.1642], ["Ga", 0.0, 0.8333, 0.1642], ["Ga", 1.0, 0.3333, 0.1642], ["N", 0.0, 0.5, 0.1777], ["N", 0.1667, 0.8333, 0.1777], ["N", 0.0, 0.0, 0.1777], ["N", 0.1667, 0.3333, 0.1777], ["N", 0.3333, 0.6667, 0.1777], ["N", 0.3333, 0.1667, 0.1777], ["N", 0.5, 0.5, 0.1777], ["N", 0.6667, 0.8333, 0.1777], ["N", 0.5, 0.0, 0.1777], ["N", 0.6667, 0.3333, 0.1777], ["N", 0.8333, 0.6667, 0.1777], ["N", 0.8333, 0.1667, 0.1777], ["Ga", 0.0, 0.5, 0.219], ["Ga", 0.1667, 0.8333, 0.219], ["Ga", 0.0, 0.0, 0.219], ["Ga", 0.1667, 0.3333, 0.219], ["Ga", 0.3333, 0.6667, 0.219], ["Ga", 0.3333, 0.1667, 0.219], ["Ga", 0.5, 0.5, 0.219], ["Ga", 0.6667, 0.8333, 0.219], ["Ga", 0.5, 0.0, 0.219], ["Ga", 0.6667, 0.3333, 0.219], ["Ga", 0.8333, 0.6667, 0.219], ["Ga", 0.8333, 0.1667, 0.219], ["N", 0.1667, 0.6667, 0.2324], ["N", 0.3333, 1.0, 0.2324], ["N", 0.1667, 0.1667, 0.2324], ["N", 0.3333, 0.5, 0.2324], ["N", 0.5, 0.8333, 0.2324], ["N", 0.5, 0.3333, 0.2324], ["N", 0.6667, 0.6667, 0.2324], ["N", 0.8333, 1.0, 0.2324], ["N", 0.6667, 0.1667, 0.2324], ["N", 0.8333, 0.5, 0.2324], ["N", 0.0, 0.8333, 0.2324], ["N", 1.0, 0.3333, 0.2324], ["H", 0.3333, 1.0, 0.2539], ["H", 0.1667, 0.1667, 0.2539], ["H", 0.3333, 0.5, 0.2539], ["H", 0.5, 0.8333, 0.2539], ["H", 0.6667, 0.6667, 0.2539], ["H", 0.6667, 0.1667, 0.2539], ["H", 0.8333, 0.5, 0.2539], ["H", 0.0, 0.8333, 0.2539], ["H", 1.0, 0.3333, 0.2539], ["O", 0.8501, 0.2059, 0.6301], ["O", 0.2305, 0.6651, 0.7938], ["O", 0.8408, 0.6817, 0.6309], ["O", 0.4535, 0.958, 0.8144], ["O", 0.4432, 0.2631, 0.8083], ["Nb", 0.7074, 0.492, 0.7112], ["O", 0.8435, 0.4853, 0.6793], ["O", 0.0575, 0.0225, 0.8043], ["O", 0.8274, 0.8784, 0.9092], ["O", 0.8177, 0.6587, 0.9618], ["O", 0.8365, 0.7373, 0.8127], ["O", 0.7988, 0.1955, 0.7512], ["O", 0.5875, 0.7396, 0.6889], ["O", 0.2235, 0.3661, 0.8184], ["O", 0.6756, 0.8158, 0.6311], ["O", 0.5837, 0.6828, 0.8618], ["Ta", 0.9822, 0.8917, 0.8325], ["Ta", 0.7382, 0.7942, 0.6667], ["O", 0.3317, 0.7808, 0.9117], ["O", 0.8428, 0.9707, 0.6827], ["O", 0.2929, 0.6474, 0.6272], ["O", 0.6671, 0.3079, 0.6324], ["O", 0.1946, 0.8688, 0.9604], ["Nb", 0.1403, 0.9989, 0.7678], ["O", 0.1207, 0.698, 0.6775], ["Ta", 0.6194, 0.3408, 0.8257], ["O", 0.2365, 0.9205, 0.7814], ["O", 0.0082, 0.4446, 0.741], ["Nb", 0.4858, 0.8133, 0.9376], ["O", 0.8053, 0.522, 0.9104], ["Nb", 0.2231, 0.6429, 0.8837], ["O", 0.5434, 0.4321, 0.8492], ["O", 0.3352, 0.6551, 0.678], ["O", 0.6293, 0.9749, 0.859], ["O", 0.0594, 0.6646, 0.884], ["O", 0.5588, 0.4907, 0.9086], ["O", 0.296, 0.7493, 0.8513], ["Nb", 0.4379, 0.7774, 0.7064], ["O", 0.0192, 0.033, 0.6279], ["O", 0.9509, 0.0789, 0.7281], ["O", 0.1605, 0.1755, 0.6832], ["O", 0.4783, 0.9713, 0.9585], ["O", 0.2382, 0.4214, 0.7629], ["Nb", 0.0207, 0.3466, 0.9404], ["O", 0.6734, 0.9962, 0.9106], ["O", 0.0668, 0.4622, 0.9084], ["O", 0.5409, 0.3918, 0.6988], ["O", 0.4741, 0.0885, 0.9079], ["O", 0.6913, 0.2297, 0.7982], ["Ta", 0.0329, 0.0092, 0.7015], ["O", 0.1438, 0.9805, 0.7262], ["O", 0.3248, 0.171, 0.6289], ["Nb", 0.3178, 0.0199, 0.9381], ["O", 0.3134, 0.6854, 0.7365], ["Nb", 0.8387, 0.3775, 0.7707], ["O", 0.9674, 0.9826, 0.963], ["O", 0.5294, 0.5047, 0.9627], ["O", 0.6756, 0.8786, 0.9613], ["O", 0.9459, 0.8439, 0.7623], ["O", 0.2582, 0.1906, 0.7651], ["O", 0.5953, 0.1879, 0.8511], ["Nb", 0.6775, 0.5071, 0.9428], ["O", 0.9832, 0.4609, 0.9627], ["O", 0.6718, 0.3564, 0.9607], ["O", 0.6221, 0.9453, 0.721], ["O", 0.0568, 0.4718, 0.8542], ["O", 0.185, 0.3358, 0.6283], ["O", 0.1353, 0.7898, 0.6309], ["O", 0.4969, 0.5116, 0.7853], ["O", 0.1659, 0.3579, 0.961], ["Nb", 0.8169, 0.3245, 0.6529], ["O", 0.3794, 0.6765, 0.9628], ["Nb", 0.1348, 0.1473, 0.8883], ["O", 0.7366, 0.3802, 0.7376], ["O", 0.1053, 0.8157, 0.8299], ["Nb", 0.1756, 0.1796, 0.6436], ["Nb", 0.17, 0.5368, 0.7608], ["O", 0.6958, 0.9558, 0.7948], ["Nb", 0.8513, 0.9997, 0.9384], ["O", 0.9983, 0.3994, 0.7935], ["Nb", 0.9603, 0.6768, 0.6614], ["Nb", 0.823, 0.6615, 0.775], ["Nb", 0.793, 0.1041, 0.7192], ["Nb", 0.2681, 0.818, 0.8152], ["O", 0.3679, 0.1626, 0.9629], ["O", 0.7892, 0.6681, 0.685], ["O", 0.8401, 0.9067, 0.8547], ["Ta", 0.6266, 0.1166, 0.8867], ["O", 0.4275, 0.931, 0.6301], ["O", 0.7289, 0.4599, 0.794], ["O", 0.9473, 0.5988, 0.7689], ["O", 0.5535, 0.7356, 0.9121], ["O", 0.0111, 0.8711, 0.6743], ["O", 0.9614, 0.4929, 0.6331], ["Nb", 0.2942, 0.7776, 0.6528], ["Nb", 0.3446, 0.3553, 0.7906], ["O", 0.7922, 0.2767, 0.8952], ["O", 0.7994, 0.2168, 0.6875], ["Nb", 0.8971, 0.4833, 0.8832], ["O", 0.0041, 0.1652, 0.9178], ["O", 0.3998, 0.8987, 0.6869], ["Ta", 0.6619, 0.0572, 0.8175], ["O", 0.8588, 0.1735, 0.9593], ["O", 0.1066, 0.0063, 0.8641], ["O", 0.0631, 0.227, 0.8628], ["O", 0.1955, 0.0498, 0.9172], ["O", 0.7954, 0.4578, 0.8509], ["Nb", 0.4649, 0.4894, 0.8777], ["O", 0.3143, 0.2921, 0.8841], ["Nb", 0.6878, 0.8522, 0.8792], ["O", 0.7095, 0.61, 0.7419], ["O", 0.3164, 0.538, 0.8812], ["O", 0.8553, 0.186, 0.8308], ["Nb", 0.0413, 0.329, 0.8323]]}, "definitions": "The barrier for holes is the channel's valence edge less the insulator's, and that for electrons is the insulator's conduction edge less the channel's. By our own rule, the glass's valence edge passes over one filled level for every 20 anions, which in oxides usually puts it 0.2 to 0.7 eV under the highest, and with nitrogen can put it further. Its conduction edge passes over up to as many empty levels that are spread over fewer than ten atoms.", "run_times": ["r²SCAN and HSE06 on the channel's crystal (4 atoms): 11 s on 16 vCPUs (Intel Xeon).", "melt, quench and vibrations of the glass with PET-MAD, 6 runs (105 atoms): 850 to 2,890 s each on 4 vCPUs (AMD EPYC, Intel Xeon).", "r²SCAN relaxation of the glass in the DFT code, 6 runs (105 atoms): 214 to 764 s each on 16 vCPUs (AMD EPYC, Intel Xeon).", "levels of the glass in the DFT code, once with HSE06 and twice with dielectric-dependent PBE0, 6 runs (105 atoms): 308 to 757 s each on 16 vCPUs (AMD EPYC, Intel Xeon).", "melt and quench of the insulator on the channel with PET-MAD, 10 runs (282 atoms): 651 to 2,253 s each on 16 vCPUs (AMD EPYC, Intel Xeon).", "r²SCAN relaxation of the stack in the DFT code, 10 runs (372 atoms): 413 to 1,036 s each on 16 vCPUs (AMD EPYC, Intel Xeon)."]}